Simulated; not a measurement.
{"formula": "C12H22Br2", "space_group": "C2/c", "property": "refractive index and optical absorption", "method": {"name": "r²SCAN+rVV10 by independent particles, moved to HSE06's gap, without excitons, local fields, phonons or spin–orbit coupling", "program": "dft", "known_error": "In our tests on three crystals of molecules or rare-gas atoms the refractive index was 6 to 9% too high, partly because their relaxed cells are denser than the measured ones."}, "notes": ["Local fields, which are strong in a molecule or a molecular ion, would lower the index most along its bonds, and can halve the birefringence.", "The onsets rest on HSE06's gap, which is too narrow in such crystals, and leave out excitons, which lower a real edge and so take back much of that error, or reverse it. In our two tests, that gap lay 0.3 and 0.4 eV above the measured edge of absorption.", "The remaining notes are on the crystal's structure and ground state.", "In a crystal of molecules, the gap in r²SCAN+rVV10 was typically 35 to 45% narrower than by G₀W₀ in our tests."], "structure": {"cell": {"a": 15.582, "b": 7.186, "c": 10.995, "beta": 93.26}, "sites": [["C", "8f", 0.0866, 0.1361, 0.1497], ["C", "8f", 0.143, 0.0709, 0.4949], ["C", "8f", 0.1555, 0.4169, 0.0138], ["C", "8f", 0.1695, 0.0804, 0.0888], ["C", "8f", 0.2105, 0.2488, 0.0239], ["C", "8f", 0.2274, -0.0041, 0.1931], ["H", "8f", 0.0379, 0.1955, 0.0861], ["H", "8f", 0.0595, 0.0102, 0.1878], ["H", "8f", 0.099, 0.2338, 0.2249], ["H", "8f", 0.0975, 0.0154, 0.425], ["H", "8f", 0.1114, 0.1851, 0.5407], ["H", "8f", 0.1171, 0.441, 0.0915], ["H", "8f", 0.1887, 0.4574, 0.4913], ["H", "8f", 0.1878, 0.093, 0.7478], ["H", "8f", 0.1975, 0.1272, 0.4488], ["H", "8f", 0.22, 0.4106, 0.3362], ["H", "8f", 0.2447, 0.3956, 0.7475], ["Br", "8f", 0.0646, 0.3936, 0.8762]], "relaxed_in": "r²SCAN+rVV10", "starting_structure": "a measured one from the Crystallography Open Database"}, "values": {"refractive_index_at_long_wavelengths": 1.75, "electronic_permittivity": 3.07, "refractive_index_at_589_nm": 1.8, "refractive_index_at_589_nm_by_polarisation": {"along b": 1.68, "at 18° from c": 1.71, "at 22° from a": 1.99}, "birefringence_at_long_wavelengths": 0.24, "birefringence_at_589_nm": 0.312, "abbe_number": 19, "onset_of_direct_absorption_at_1_per_μm_eV": 3.59, "onset_above_band_gap_eV": 0.0, "onset_of_direct_absorption_at_10_per_μm_eV": 3.7, "direct_absorption_at_589_nm_per_μm": 0, "efficiency_of_an_ideal_solar_cell_0.5_μm_thick_by_direct_absorption_percent": 0.9}, "ground_state": {"method": "r²SCAN+rVV10", "program": "dft", "energy_above_hull_meV_per_atom": 82, "magnetic_order": "none"}, "notes_on_the_results": {"notes": ["Every transition is moved up by 0.80 eV, which makes the least direct gap 3.59 eV, as in HSE06. That is also its band gap.", "The transition across r²SCAN+rVV10's least direct gap, at Γ, is allowed: its Kane energy 2|p|²/m is 1.88 eV, as a mean over polarisations.", "Some polarisation reaches 1 per μm at 3.59 eV, and at 4.13 eV all of them do, a spread of 0.54 eV. The first polarisation lies nearly perpendicular to the bc plane and the last at 16° from c, 84° apart.", "Up to 11 eV, the mean ε₂, smoothed by 0.1 eV, has peaks of 2.2 at 3.9 eV, 1.6 at 7.6 eV and 2.3 at 8.9 eV.", "The remaining notes are on the crystal's structure and ground state.", "Its volume ends 5% smaller than in the measured structure from which it began. The calculation leaves out thermal and zero-point expansion."]}, "run_times": {"this_property": ["HSE06 single point with band energies (72 atoms, 30 k-points, bands at 6 k-points): 35 s on 32 vCPUs (AMD EPYC).", "r²SCAN+rVV10 single point with independent-particle optics (72 atoms, 30 k-points, 243 bands, k·p interpolation between the k-points): 40 s on 16 vCPUs (AMD EPYC).", "r²SCAN+rVV10 single point with independent-particle optics (72 atoms, 30 k-points, 1 k-point for the optics, 97 empty bands): 25 s on 16 vCPUs (AMD EPYC).", "Together these used 36 vCPU-minutes."]}}